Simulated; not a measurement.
{"material": "Fm-3m Ca(100) on P4₂/mnm RuO₂(110)", "family": "joints between two conductors", "design": {"substrate": "RuO2", "film": "Ca", "fit": 1}, "method": "One abrupt interface between two stoichiometric slabs in vacuum, at 0 K, with the film strained to the substrate. Indices are on the axes of each space group's standard setting. Each crystal was relaxed beforehand in r²SCAN+rVV10 in VASP. The learned potential PET-MAD ranked its faces and endings, and with D3 chose the arrangement, and but for magnetic metals and some other magnets set the film's thinning and inner displacements and each slab's far face, which DFT holds as they are. r²SCAN+rVV10 in our DFT code (PAW, 480 eV, dipole correction) relaxed up to 6 Å on each side of the interface, and the same atoms of each slab alone, for up to three pairs of endings. The values are those of the pair with the highest work of separation less the cost of its two cuts, which is the potential's less what the bare slabs gain in DFT.", "check_against_measurements": {"summary": "The works were compared with published values for 30 pairs. The 6 pairs of solid elements, whose values rest on estimated surface energies, were 0.27 J/m² off (root mean square), but the 24 of a metal on a carbide, nitride or boride, mostly measured as liquid drops and then raised by 28% (the median by which the solid metals' calculated surface energies exceed their liquids' measured surface tensions), were 1.3 J/m² too high on average, and their differences hardly beat predicting none (1.15 against 1.26 J/m²). The work functions of 41 faces, nearly all of elements, were 0.31 eV off, and 0.11 eV too low on average. Works between other compounds, and the distance, are unchecked. About a fifth of the library was added after this comparison: most of its magnets, ordered alloys and semimetals, every crystal of over 24 atoms, and those with Pr, Nd or a noble gas.", "properties": {"work of separation": {"bar": "missed, with an error in a change of 1.18 J/m², against a bar of 0.45 and 1.44 for predicting no change", "least_change_taken_as_resolved": "1.45 J/m²"}, "contact potential": {"bar": "missed, with an error in a change of 0.41 eV, against a bar of 0.30 and 0.82 for predicting no change", "least_change_taken_as_resolved": "0.45 eV"}}}, "warnings": ["Nothing tests how far the two crystals would react in time, or whether this interface could be grown. Other faces, endings or oxygen contents can give very different values."], "caution": "Some of these results are doubtful; see the notes after them.", "substrate": {"formula": "RuO2", "space_group": "P4_2/mnm", "lattice_lengths_A": [4.469, 4.469, 3.11], "face": "(110)", "cells_in_the_ending": 1, "outer_planes_before_relaxing": "O, Ru₂O₂ at 1.2 Å, O at 2.5 Å", "on_the_relaxed_bare_face": "each element's outermost atom lies at a depth of 0.0 Å for O and 1.1 Å for Ru", "bare_work_function_eV": 5.49}, "film": {"formula": "Ca", "space_group": "Fm-3m", "lattice_lengths_A": [5.555, 5.555, 5.555], "face": "(100)", "cells_in_the_ending": 1, "outer_planes_before_relaxing": "Ca, Ca at 2.8 Å", "note": "The lattice lengths are the unstrained crystal's, and the bare levels the strained film's.", "bare_work_function_eV": 2.85}, "fit": "5 cells of Ca(100) on 4 of RuO₂(110), with [031] along [1-12], in 78.6 Å² and 121 atoms; the film is strained by +1.8% and +0.2% in the plane and −1.4% along its normal", "values": {"work_of_separation_J_per_m2": 3.5, "shortest_distance_across_A": 2.16, "contact_potential_eV": -2.64}, "standard_errors": {}, "definitions": {"work_of_separation_J_per_m2": "The energy to part the interface into two relaxed slabs, with the film still strained.", "shortest_distance_across_A": "The shortest distance between an atom of the substrate and one of the film.", "contact_potential_eV": "The film's work function less the substrate's, on the bare faces that join."}, "search": ["the learned potential PET-MAD, with D3's dispersion, relaxed 32 placings, and has a work of separation of 3.44 J/m² for this one", "RuO₂ ends, before relaxing and in one cell of its face, in O, Ru₂O₂ at 1.2 Å, O at 2.5 Å"], "other_endings": [], "bonding": "shortest distance across 2.16 Å (Ca–O, the film's atom first); contacts within 1.17 times their covalent radii and 0.7 Å of both atoms' shortest: Ca–O 19.1 per nm² at 2.16–2.44 Å, Ca–Ru 6.4 per nm² at 2.69–2.82 Å", "structure": {"cell_A": [[6.22, 6.32, 0.0], [-6.22, 6.32, 0.0], [0.0, 0.0, 38.4]], "symbols": "O Ru Ru O O O O Ru Ru O O O O Ru Ru O O O O Ru Ru O O O O Ru Ru O O O O Ru Ru O O O O Ru Ru O O O O Ru Ru O O O O Ru Ru O O O O Ru Ru O O O O Ru Ru O O O O Ru Ru O O O O Ru Ru O O O O Ru Ru O O O O Ru Ru O O O O Ru Ru O O O Ca Ca Ca Ca Ca Ca Ca Ca Ca Ca Ca Ca Ca Ca Ca Ca Ca Ca Ca Ca Ca Ca Ca Ca Ca", "substrate_atoms": 96, "positions_from_the_learned_potential_A": [[-3.11, 6.32, 7.08], [3.11, 3.16, 8.35], [-1.56, 6.32, 8.17], [-1.55, 8.28, 8.2], [-1.55, 10.68, 8.2], [-3.11, 6.32, 9.46], [3.11, 3.16, 10.22], [-3.11, 6.32, 11.4], [-1.56, 9.48, 11.43], [4.67, 5.1, 11.42], [-1.55, 7.54, 11.41], [-3.11, 9.48, 12.65], [-3.11, 6.32, 13.35], [3.11, 3.17, 14.59], [-1.55, 6.31, 14.57], [-1.56, 8.25, 14.63], [-1.56, 10.7, 14.58], [-3.11, 6.2, 15.75], [3.1, 3.28, 16.53], [-3.13, 6.56, 17.59], [-1.56, 9.57, 17.74], [4.7, 5.2, 17.95], [-1.56, 7.67, 17.71], [3.05, 3.34, 19.13], [-0.0, 0.0, 7.08], [0.0, 3.16, 8.35], [-4.67, 6.32, 8.17], [1.56, 1.96, 8.2], [1.56, 4.36, 8.2], [-6.22, 6.32, 9.46], [-0.0, 3.16, 10.22], [0.0, 0.0, 11.4], [1.55, 3.16, 11.43], [1.56, 5.1, 11.42], [-4.66, 7.54, 11.41], [-0.0, 3.16, 12.65], [0.0, 0.0, 13.35], [-0.0, 3.17, 14.59], [-4.68, 6.31, 14.57], [1.56, 1.94, 14.62], [1.56, 4.38, 14.57], [-0.01, 12.63, 15.8], [-0.04, 3.27, 16.53], [0.07, 0.07, 17.71], [1.54, 3.26, 17.73], [1.52, 5.22, 17.9], [-4.67, 7.68, 17.72], [-0.03, 3.22, 19.12], [-0.0, 6.32, 7.08], [0.0, 9.48, 8.35], [1.55, 6.32, 8.17], [1.56, 8.28, 8.2], [1.56, 10.68, 8.2], [0.0, 6.32, 9.46], [-0.0, 9.48, 10.22], [0.0, 6.32, 11.4], [1.55, 9.48, 11.43], [-4.66, 5.1, 11.42], [1.56, 7.54, 11.41], [-0.0, 9.48, 12.65], [0.0, 6.32, 13.35], [0.0, 9.49, 14.6], [1.56, 6.32, 14.6], [1.56, 8.26, 14.61], [1.55, 10.7, 14.56], [0.01, 6.29, 15.8], [0.03, 9.6, 16.56], [-0.05, 6.44, 17.7], [1.59, 9.58, 17.76], [-4.58, 5.23, 18.13], [1.54, 7.62, 17.81], [0.02, 9.52, 19.12], [3.11, 6.32, 7.08], [-3.11, 3.16, 8.35], [4.66, 6.32, 8.17], [-1.55, 1.96, 8.2], [-1.55, 4.36, 8.2], [3.11, 6.32, 9.46], [3.11, 9.48, 10.22], [3.11, 6.32, 11.4], [-1.56, 3.16, 11.43], [-1.55, 5.1, 11.42], [4.67, 7.54, 11.41], [3.11, 9.48, 12.65], [3.11, 6.32, 13.35], [-3.11, 3.17, 14.58], [4.66, 6.32, 14.6], [-1.56, 1.94, 14.61], [-1.55, 4.38, 14.55], [3.11, 6.32, 15.83], [-3.11, 3.26, 16.52], [3.11, 6.4, 17.79], [-1.57, 3.25, 17.73], [-1.61, 5.24, 18.0], [4.69, 7.6, 17.78], [3.18, 9.33, 19.32], [-1.82, 9.81, 31.32], [-0.58, 7.28, 28.68], [-1.83, 9.81, 25.96], [-0.62, 7.22, 23.17], [-1.52, 10.58, 20.23], [1.91, 8.54, 31.32], [3.15, 6.02, 28.68], [1.91, 8.55, 25.96], [3.14, 6.08, 23.29], [1.45, 8.2, 20.13], [-3.07, 6.02, 31.32], [-1.83, 3.49, 28.68], [-3.07, 6.02, 25.96], [-1.82, 3.51, 23.34], [-2.93, 5.09, 19.9], [0.66, 4.75, 31.32], [1.9, 2.23, 28.68], [0.66, 4.76, 25.96], [1.95, 2.16, 23.1], [1.34, 4.55, 20.13], [-0.58, 0.96, 31.32], [0.66, 11.07, 28.68], [-0.58, 0.97, 25.96], [0.67, 11.11, 23.25], [-1.27, 1.69, 20.05]], "relaxed_positions_A": [[-3.11, 6.32, 7.08], [3.11, 3.16, 8.35], [-1.56, 6.32, 8.17], [-1.55, 8.28, 8.2], [-1.55, 10.68, 8.2], [-3.11, 6.32, 9.46], [3.11, 3.16, 10.22], [-3.11, 6.32, 11.4], [-1.56, 9.48, 11.43], [4.67, 5.1, 11.42], [-1.55, 7.54, 11.41], [-3.11, 9.48, 12.65], [-3.11, 6.32, 13.35], [3.1, 3.16, 14.59], [-1.54, 6.32, 14.57], [-1.56, 8.26, 14.6], [-1.56, 10.7, 14.61], [-3.07, 6.34, 15.73], [3.08, 3.14, 16.53], [-3.32, 6.31, 17.58], [-1.59, 9.37, 17.73], [4.7, 5.01, 17.88], [-1.71, 7.45, 17.79], [3.05, 3.25, 19.11], [-0.0, 0.0, 7.08], [0.0, 3.16, 8.35], [-4.67, 6.32, 8.17], [1.56, 1.96, 8.2], [1.56, 4.36, 8.2], [-6.22, 6.32, 9.46], [-0.0, 3.16, 10.22], [0.0, 0.0, 11.4], [1.55, 3.16, 11.43], [1.56, 5.1, 11.42], [-4.66, 7.54, 11.41], [0.0, 3.16, 12.65], [0.0, 0.0, 13.35], [-0.01, 3.16, 14.57], [-4.67, 6.31, 14.57], [1.55, 1.94, 14.58], [1.55, 4.38, 14.59], [-0.04, 12.65, 15.79], [-0.02, 3.16, 16.5], [0.13, -0.13, 17.69], [1.52, 3.16, 17.72], [1.5, 5.1, 17.84], [-4.72, 7.58, 17.86], [-0.08, 3.17, 19.1], [-0.0, 6.32, 7.08], [0.0, 9.48, 8.35], [1.55, 6.32, 8.17], [1.56, 8.28, 8.2], [1.56, 10.68, 8.2], [0.0, 6.32, 9.46], [-0.0, 9.48, 10.22], [0.0, 6.32, 11.4], [1.55, 9.48, 11.43], [-4.66, 5.1, 11.42], [1.56, 7.54, 11.41], [0.0, 9.48, 12.65], [0.0, 6.32, 13.35], [-0.01, 9.48, 14.6], [1.56, 6.32, 14.59], [1.55, 8.26, 14.59], [1.55, 10.7, 14.61], [0.02, 6.3, 15.8], [-0.01, 9.44, 16.55], [-0.13, 6.29, 17.71], [1.54, 9.45, 17.77], [-4.6, 5.11, 18.57], [1.52, 7.51, 17.79], [-0.03, 9.29, 19.1], [3.11, 6.32, 7.08], [-3.11, 3.16, 8.35], [4.66, 6.32, 8.17], [-1.55, 1.96, 8.2], [-1.55, 4.36, 8.2], [3.11, 6.32, 9.46], [3.11, 9.48, 10.22], [3.11, 6.32, 11.4], [-1.56, 3.16, 11.43], [-1.55, 5.1, 11.42], [4.67, 7.54, 11.41], [3.11, 9.48, 12.65], [3.11, 6.32, 13.35], [-3.12, 3.17, 14.59], [4.65, 6.33, 14.59], [-1.57, 1.94, 14.58], [-1.56, 4.38, 14.58], [3.1, 6.31, 15.81], [-3.14, 3.14, 16.53], [3.12, 6.25, 17.76], [-1.58, 3.08, 17.69], [-1.67, 5.04, 17.83], [4.75, 7.43, 17.76], [3.18, 9.18, 19.25], [-1.7, 9.64, 31.4], [-0.46, 7.11, 28.76], [-1.7, 9.64, 26.04], [-0.51, 7.03, 23.25], [-1.47, 10.5, 20.17], [2.03, 8.37, 31.4], [3.27, 5.85, 28.76], [2.03, 8.38, 26.04], [3.26, 5.94, 23.3], [1.46, 8.02, 20.09], [-2.94, 5.85, 31.4], [-1.7, 3.32, 28.76], [-2.94, 5.85, 26.04], [-1.68, 3.34, 23.45], [-2.65, 4.91, 19.93], [0.79, 4.58, 31.4], [2.03, 2.06, 28.76], [0.79, 4.59, 26.04], [2.05, 2.02, 23.24], [1.37, 4.41, 20.13], [-0.45, 0.79, 31.4], [0.79, 10.91, 28.76], [-0.46, 0.8, 26.04], [0.81, 10.91, 23.34], [-1.24, 1.53, 19.99]], "largest_force_eV_per_A": 0.045}, "notes_on_the_results": {"warnings": ["The joined cell has rearranged, moving an atom of Ca in Ca by 1.2 Å, and another search could end elsewhere."]}, "run_times": ["structure search with the learned potential PET-MAD and D3 (121 atoms): 258 s on 16 vCPUs (Intel Xeon).", "r²SCAN+rVV10 relaxation of a slab in our DFT code, 2 runs (96 to 121 atoms): 81 to 650 s each on 16 vCPUs (AMD EPYC).", "r²SCAN+rVV10 single point of a slab in our DFT code, 2 runs (96 to 121 atoms): 75 to 204 s each on 16 vCPUs (AMD EPYC, Intel Xeon).", "r²SCAN+rVV10 relaxation of a slab in our DFT code (25 atoms): 46 s on 16 vCPUs (Intel Xeon).", "r²SCAN+rVV10 single point of a slab in our DFT code (25 atoms): 82 s on 16 vCPUs (Intel Xeon)."]}